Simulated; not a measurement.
{"formula": "LaAg", "space_group": "Pm-3m", "property": "a first look at the mean thermal expansion and, from orthorhombic up, each axis's", "method": {"name": "quasi-harmonic phonons in a learned potential, starting from the crystal as relaxed in r²SCAN", "program": "the learned potential PET-MAD", "settings": {"potential": "PET-MAD"}, "in_general": "The potential, not DFT, relaxes the crystal, whose phonons are calculated with it pulled and pushed. Grüneisen's relation gives the expansion, at the volume of 0 K. A potential's phonons can change erratically with strain. Which axis expands most is often wrong. The potential gives the forces and stresses. Our own scripts relax the crystal and take its compliance and force constants by finite differences, phonopy interpolates those, and the scripts sum over the modes."}, "caution": "Some of these results are doubtful; see the notes after them.", "structure": {"cell": {"a": 3.816}, "sites": [["La", "1a", 0, 0, 0], ["Ag", "1b", 0.5, 0.5, 0.5]], "relaxed_in": "r²SCAN", "starting_structure": "a calculated one from the Materials Project"}, "values": {"mean_linear_thermal_expansion_at_300_K_by_a_learned_potential_in_10⁻⁶/K": null, "mean_linear_thermal_expansion_from_300_to_1000_K_by_a_learned_potential_in_10⁻⁶/K": null, "mean_Grüneisen_parameter_at_300_K_by_a_learned_potential": null, "thermal_pressure_coefficient_at_300_K_by_a_learned_potential_in_MPa/K": null, "Reuss_bulk_modulus_at_300_K_by_a_learned_potential_in_GPa": null, "heat_capacity_at_constant_pressure_at_300_K_by_a_learned_potential_in_J/(K·mol_of_atoms)": null, "thermal_expansion_along_a_at_300_K_by_a_learned_potential_in_10⁻⁶/K": null, "thermal_expansion_along_b_at_300_K_by_a_learned_potential_in_10⁻⁶/K": null, "thermal_expansion_along_c_at_300_K_by_a_learned_potential_in_10⁻⁶/K": null}, "notes_on_the_results": {"notes": ["Thermal expansion, quasi-harmonic to first order, in the learned potential PET-MAD, which learned r²SCAN: not settled, since on a structure that the potential relaxed and DFT didn't, the crystal's phonons, averaged over its pulls and pushes, have an imaginary mode of 17i cm⁻¹ at q = (0.47, 0.47, 0.03), which has 74% of its kinetic energy on Ag. It may be unstable, or turn so under a slight strain, but a potential can also invent such a mode. Here q is in the reciprocal axes of the conventional cell."]}, "run_times": {"this_calculation": ["The learned potential PET-MAD, relaxation (2 atoms): 11 s on 4 vCPUs (Intel Xeon).", "The learned potential PET-MAD, relaxation, and quasi-harmonic phonons in supercells (2-atom unit cell): 28 s on 4 vCPUs (Intel Xeon).", "Together these used 2.6 vCPU-minutes."]}}